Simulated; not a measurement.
{"property": "binding energies and charge levels of a defect pair", "host": "Hf₀.₅Zr₀.₅O₂ in hafnia's polar orthorhombic form, with Hf and Zr in alternate (001) planes", "formula": "HfZrO4", "space_group": "Pc", "defect": "Al on a site of Zr next to Mg on a site of Hf", "symbol": "Al_Zr–Mg_Hf", "method": "The defects' values and the gaps are calculated by DFT, and not measured. The main ones are the hybrid HSE06's, with PBE0's and r²SCAN's beside them where those were obtained. The program is the DFT code, a plane-wave PAW code, at 420 eV, with one mean-value k-point in each supercell. In every functional the cell is held at r²SCAN's lattice, and the host's sites and the distances between them are r²SCAN's. At each charge r²SCAN relaxed many starts in the small cell (sites, bonds made or broken, spins and random moves), and the best of those in the main cell. HSE06 then relaxed the best few at the charges that might be stable, with further starts where a carrier might settle on one atom. PBE0, whose gap is wider, relaxed HSE06's lowest states again. Charged cells have Kumagai and Oba's correction (Phys. Rev. B 89, 195205), by our own code, with the static permittivity. Band edges are the perfect crystal's in the same functional, a hybrid's from a coarse mesh plus r²SCAN's change to a fine one, and they aren't shifted to the measured gap. As a check of the size, r²SCAN's lowest structures were relaxed again in the large cell. There is no spin–orbit coupling, dispersion term or vibrational energy. Each run's spin is collinear and fixed. Open shells with no net spin were tried only on dangling bonds in a covalent crystal, or where some moments had turned over by themselves. Holes on separate anions were mostly tried only with parallel spins, so their net spin is undecided.", "known_error": "Against 60 measured levels of pairs, most of them in Si and none a deep one in an oxide, this method's HSE06 missed by 0.09 eV on average and by at most 0.42, so close levels or spins may be in the wrong order, and 14 of the 60 came out metastable or at or beyond a band's edge. Against 18 measured binding energies HSE06 missed by 0.21 eV on average and by at most 0.74, nearly always binding too strongly. Other functionals' values weren't checked against measurements. Levels in wide-gap oxides and nitrides are probably less sure, since they move with the share of exact exchange. The large cell moved about 95% of r²SCAN's levels and bindings by 0.09 eV or less, though it tends to move a layered host's further. Searching 61 defects again, with three times the random moves, found a lower state in HSE06 for 5 of them, by 0.2 to 0.5 eV, and at 7 of 183 stable charges.", "definitions": "The two parts are nearest neighbours of their kinds of site, and an interstitial lies beside its partner or on an atom beside it. A binding energy is the separate parts' energy less the pair's, so it's positive where they attract. At a fixed charge the parts share it in the cheapest way that their counted states allow, which may leave a hole (h⁺) or an electron (e⁻) to the crystal. At a given Fermi level each has its own stable charge, and electrons come and go at that level. A neutral defect is the lowest of its neutral state and its charged ones with their carriers given to the crystal, at the band's edge or self-trapped. Each charge has the lowest sites, shape and spin that were found for it, so a level may join states on unlike sites. Levels are thermodynamic. Stable charges, structures and unlabelled values are HSE06's. A level at or just beyond an edge is of a localised state, and may lie inside the real gap, above all where HSE06's is too narrow. Another functional's values are for the same charges, from its own valence band, and may lie outside its own gap. They're left out where no such state was obtained in it, or its lowest isn't counted. A state isn't counted if a carrier has over 30% of its weight spread on the far half of the atoms, so shallow, hydrogen-like levels are missing, and such a donor or acceptor shows as charged across the gap. Nor is one in which the host breaks down at an extreme charge, by joining its anions with more holes than the parts bring or by further atoms leaving their sites, though most that have a milder charge's shape do count, as do most pairs with v_O at +2. Such states weren't searched in full. A state's energy is its cell's less the perfect cell's, with its electrons exchanged at the valence band's top and no reservoir for its atoms. Its nearest atoms are in Å from its middle. An atom's moment is the spin in its share of the cell, which can be a neighbour's dangling bond's. A small v is a vacancy.", "notes_with_values_in_HSE06_unless_they_name_another_method": ["At charges of +5 and above the search is much less sure in this polar host. In HSE06, like defects in polar HfO₂ and Hf₀.₅Zr₀.₅O₂ differed there by up to 2 eV.", "Some of these results are doubtful; see the notes after them."], "band_gap_eV": {"HSE06": 5.58, "PBE0": 6.35, "r2SCAN": 4.47}, "binding_energies": {"at_fixed_charge": [{"reaction": "Al_Zr(0) + Mg_Hf(0) → Al_Zr–Mg_Hf(0)", "doubt": "Undecided, since in HSE06 it would move by -0.6 eV with the rearranged states that aren't counted.", "binding_eV": {"HSE06": 1.34, "PBE0": 1.33, "r2SCAN": 1.12, "r2SCAN_in_the_large_cell": 1.11}}, {"reaction": "Al_Zr(0) + Mg_Hf(-1) → Al_Zr–Mg_Hf(-1)", "doubt": "Undecided, since in HSE06 it would move by -0.5 eV with the rearranged states that aren't counted.", "binding_eV": {"HSE06": 0.9, "PBE0": 0.9, "r2SCAN": 0.57, "r2SCAN_in_the_large_cell": 0.56}}, {"reaction": "Al_Zr(-1) + Mg_Hf(-2) → Al_Zr–Mg_Hf(-3)", "binding_eV": {"HSE06": -0.08, "PBE0": -0.08, "r2SCAN": -0.09, "r2SCAN_in_the_large_cell": -0.13}}], "by_fermi_level_in_HSE06": [{"fermi_level": "the host's own trapped hole's", "reaction": "Al_Zr(+1) + Mg_Hf(+1) + 2 e⁻ → Al_Zr–Mg_Hf(0)", "doubt": "Undecided, since in HSE06 it would move by -2.0 eV with the rearranged states that aren't counted.", "binding_eV": {"HSE06": 0.71}}, {"fermi_level": "mid-gap", "reaction": "Al_Zr(-1) + Mg_Hf(-2) → Al_Zr–Mg_Hf(-3)", "binding_eV": {"HSE06": -0.08}}, {"fermi_level": "the conduction band's bottom", "reaction": "Al_Zr(-1) + Mg_Hf(-2) → Al_Zr–Mg_Hf(-3)", "binding_eV": {"HSE06": -0.08}}], "between_neutral_defects_in_HSE06": {"binding_eV": {"HSE06": 1.34}, "with_their_carriers_in_the_crystal": []}}, "stable_charges_in_HSE06": [0, -1, -3], "charge_transition_levels": [{"transition": "(0/-1)", "above_valence_band_eV": {"HSE06": 1.45, "PBE0": 1.82, "r2SCAN": 0.56, "r2SCAN_in_the_large_cell": 0.53}, "below_conduction_band_in_HSE06_eV": 4.13}, {"transition": "(-1/-3)", "above_valence_band_eV": {"HSE06": 1.54, "PBE0": 1.92, "r2SCAN": 0.7, "r2SCAN_in_the_large_cell": 0.71}, "below_conduction_band_in_HSE06_eV": 4.05}], "levels_of_metastable_charges_between": [{"transition": "(-1/-2)", "above_valence_band_eV": {"HSE06": 1.57, "PBE0": 1.95, "r2SCAN": 0.63, "r2SCAN_in_the_large_cell": 0.66}, "below_conduction_band_in_HSE06_eV": 4.01}, {"transition": "(-2/-3)", "above_valence_band_eV": {"HSE06": 1.5, "PBE0": 1.89, "r2SCAN": 0.78, "r2SCAN_in_the_large_cell": 0.77}, "below_conduction_band_in_HSE06_eV": 4.08}], "parts_alone": {"Al_Zr": {"stable_charges_in_HSE06": [1, 0, -1], "charge_transition_levels": [{"transition": "(+1/0)", "above_valence_band_eV": {"HSE06": 0.52, "PBE0": 0.9, "r2SCAN": -0.1, "r2SCAN_in_the_large_cell": -0.11}, "below_conduction_band_in_HSE06_eV": 5.06}, {"transition": "(0/-1)", "above_valence_band_eV": {"HSE06": 1.02, "PBE0": 1.4, "r2SCAN": 0.35, "r2SCAN_in_the_large_cell": 0.35}, "below_conduction_band_in_HSE06_eV": 4.56}]}, "Mg_Hf": {"stable_charges_in_HSE06": [1, 0, -1, -2], "charge_transition_levels": [{"transition": "(+1/0)", "above_valence_band_eV": {"HSE06": 0.79, "r2SCAN": 0.12, "r2SCAN_in_the_large_cell": 0.16}, "below_conduction_band_in_HSE06_eV": 4.79}, {"transition": "(0/-1)", "above_valence_band_eV": {"HSE06": 1.01, "PBE0": 1.39, "r2SCAN": 0.01, "r2SCAN_in_the_large_cell": -0.02}, "below_conduction_band_in_HSE06_eV": 4.57}, {"transition": "(-1/-2)", "above_valence_band_eV": {"HSE06": 1.07, "PBE0": 1.46, "r2SCAN": 0.4, "r2SCAN_in_the_large_cell": 0.38}, "below_conduction_band_in_HSE06_eV": 4.51}]}}, "states": [{"method": "HSE06", "charge": 0, "stable_for_fermi_levels_eV": [0.0, 1.45], "net_spin_μB": 1, "structure": "One O lies between the sites, with 1 O at 1.30 Å and 1 Al at 1.98 Å. One Mg lies on a 7-fold site of Hf, with 6 O at 1.98 to 2.28 Å. One Al lies 0.95 Å from a 7-fold site of Zr, with 5 O at 1.78 to 2.00 Å. A 4-fold site of O is empty, 1.39 Å from the O, 2.45 Å from the Mg and 3.09 Å from the Al. Its largest moments, in μB, are 0.50 on O and 0.43 on O.", "energy_eV": {"HSE06": 17457.609}, "of_which_Kumagai_Oba_correction_eV": 0, "nearest_atoms": ["O 0.12 0.11 0.35", "Mg -1.53 0.24 -1.69", "Al 1.52 0.76 1.59", "O -0.77 1.04 0.12", "O 1.83 1.97 0.32", "O 0.35 1.31 2.82", "O 2.30 -0.71 2.23", "O -2.33 1.94 -2.34", "O 2.86 1.77 2.67", "O -0.26 -1.18 -2.59", "O -2.62 -0.85 -0.23", "O -3.00 -0.82 -2.82", "Hf 1.40 -2.14 -1.59", "O 0.35 1.35 -2.35", "Zr -1.79 -2.18 1.14", "O -0.40 -1.23 2.35", "O -0.80 -3.68 0.22", "O 2.62 -0.87 -0.37", "O 1.76 -3.08 0.25"], "next_state_found": {"method": "HSE06", "higher_by_eV": {"HSE06": 0.37}, "net_spin_μB": 1, "structure": "One O lies between the sites, with 1 O at 1.43 Å, 1 Al at 1.91 Å and 1 Hf at 2.13 Å. One Mg lies on a 7-fold site of Hf, with 6 O at 2.00 to 2.32 Å. One Al lies 0.39 Å from a 7-fold site of Zr, with 6 O at 1.84 to 2.01 Å. A 4-fold site of O is empty, 1.43 Å from the O, 2.36 Å from the Mg and 2.47 Å from the Al. Its largest moments, in μB, are 0.80 on O and 0.15 on O."}}, {"method": "HSE06", "charge": -1, "stable_for_fermi_levels_eV": [1.45, 1.54], "net_spin_μB": 0, "structure": "One O lies between the sites, with 1 O at 1.43 Å, 1 Al at 1.90 Å and 1 Hf at 2.13 Å. One Mg lies on a 7-fold site of Hf, with 6 O at 2.01 to 2.51 Å. One Al lies 0.39 Å from a 7-fold site of Zr, with 6 O at 1.84 to 2.10 Å. A 4-fold site of O is empty, 1.44 Å from the O, 2.29 Å from the Mg and 2.44 Å from the Al.", "energy_eV": {"HSE06": 17459.058}, "of_which_Kumagai_Oba_correction_eV": 0.42, "nearest_atoms": ["O 1.07 -0.39 -0.06", "Mg -1.51 0.59 -1.28", "Al 0.69 0.72 1.44", "O 2.48 -0.62 -0.13", "O 0.25 1.46 3.06", "O 1.64 2.12 0.60", "O -0.87 1.38 0.58", "O -2.47 2.13 -2.15", "O 2.13 -0.45 2.38", "O -0.46 -0.83 2.26", "O -2.75 -0.65 -0.09", "Hf 1.18 -2.00 -1.45", "O 0.20 1.54 -2.16", "O -0.43 -0.98 -2.46", "Zr -1.95 -1.98 1.27", "O -3.18 -0.65 -2.68", "O 1.68 -2.92 0.41", "O -0.92 -3.45 0.33", "O 2.22 -0.55 -2.64"], "next_state_found": {"method": "HSE06", "higher_by_eV": {"HSE06": 0.02}, "net_spin_μB": 0, "structure": "One Al lies 0.45 Å from a 7-fold site of Zr, with 4 O at 1.79 to 1.85 Å. One Mg lies on a 7-fold site of Hf, with 7 O at 2.02 to 2.53 Å. One O lies between the sites, with 1 O at 1.44 Å, 1 Al at 1.85 Å and 1 Mg at 2.16 Å. A 3-fold site of O is empty, 2.39 Å from the Al, 2.28 Å from the Mg and 1.39 Å from the O."}}, {"method": "HSE06", "charge": -2, "stable_for_fermi_levels_eV": null, "net_spin_μB": 1, "structure": "One Al lies 0.37 Å from a 7-fold site of Zr, with 6 O at 1.91 to 2.01 Å. One Mg lies on a 7-fold site of Hf, with 7 O at 2.03 to 2.51 Å. Those two atoms are 3.90 Å apart. Its largest moments, in μB, are 0.86 on O.", "energy_eV": {"HSE06": 17460.626}, "of_which_Kumagai_Oba_correction_eV": 0.97}, {"method": "HSE06", "charge": -3, "stable_for_fermi_levels_eV": [1.54, 5.58], "net_spin_μB": 0, "structure": "One Al lies on a 7-fold site of Zr, with 6 O at 1.91 to 2.13 Å. One Mg lies on a 7-fold site of Hf, with 6 O at 2.04 to 2.27 Å. Those two atoms are 4.11 Å apart.", "energy_eV": {"HSE06": 17462.129}, "of_which_Kumagai_Oba_correction_eV": 1.655, "nearest_atoms": ["Al -1.62 0.01 -1.26", "Mg 1.62 -0.01 1.26", "O -0.31 1.13 -0.46", "O -2.01 -0.91 0.38", "O -0.61 -1.40 -2.10", "O -3.18 -0.91 -2.08", "O -2.33 1.33 -2.62", "O 0.62 -1.60 0.47", "O 2.09 -0.93 3.08", "O 0.13 1.06 2.30", "O -2.78 1.40 -0.13", "O 3.27 -0.99 0.32", "O 2.83 1.45 2.43", "O 2.63 1.47 -0.15", "O 0.40 1.30 -2.88"], "next_state_found": {"method": "HSE06", "higher_by_eV": {"HSE06": 0.05}, "net_spin_μB": 0, "structure": "One Al lies 0.32 Å from a 7-fold site of Zr, with 6 O at 1.85 to 2.11 Å. One Mg lies 0.34 Å from a 7-fold site of Hf, with 6 O at 2.03 to 2.52 Å. Those two atoms are 3.49 Å apart."}}], "search": {"charges_tried": [-5, -4, -3, -2, -1, 0, 1, 2], "r2SCAN_relaxations_in_the_small_cell": 535, "r2SCAN_relaxations_in_the_main_cell": 62, "HSE06_relaxations": 52}, "host_crystal": {"lattice": "relaxed in r²SCAN", "primitive_cell_Å": ["0.0000 5.0513 0.0000", "-0.0078 0.0000 5.0786", "5.2656 0.0000 -0.0080"], "atoms_Å": ["Hf 0.1747 1.1744 0.0010", "Zr 5.1052 3.8692 2.5347", "Zr 2.4724 1.1821 2.5387", "Hf 2.8075 3.8769 -0.0031", "O 0.6838 2.1651 1.8207", "O 4.5383 2.8609 4.3656", "O 1.9054 2.1904 4.3696", "O 3.3166 2.8862 1.8166", "O 1.2180 4.8622 3.8199", "O 4.0558 0.1906 1.2611", "O 1.4230 4.8608 1.2651", "O 3.8508 0.1891 3.8159"], "static_permittivity_in_r2SCAN_xx_yy_zz": [20.5, 25.8, 24.5], "supercells": {"small": {"atoms": 96, "nearest_image_Å": 10.5}, "main": {"atoms": 144, "nearest_image_Å": 12.5, "matrix": [[-2, 1, -1], [1, -2, -1], [-1, -2, 1]], "k_point": [0.188, 0.187, -0.25]}, "large": {"atoms": 312, "nearest_image_Å": 16}}}, "notes_on_the_results": {"notes_with_values_in_HSE06_unless_they_name_another_method": ["Al_Zr–Mg_Hf(0) has more of the host's atoms off their sites than at -3, so its further carriers may be held by the rearranged host as much as by the defect.", "Al_Zr–Mg_Hf(-1) has more of the host's atoms off their sites than at -3, so its further carriers may be held by the rearranged host as much as by the defect.", "In r²SCAN, at some Fermi levels, the atoms of Al_Zr–Mg_Hf are lower as another defect of charge +1, which isn't counted. There: One Al lies 0.45 Å from a 7-fold site of Hf, with 6 O at 1.83 to 2.23 Å. One Mg lies 0.32 Å from a 7-fold site of Zr, with 7 O at 1.97 to 2.48 Å. Those two atoms are 3.24 Å apart. Of the host's other atoms, these have drawn together: O–O from 2.72 to 1.49 Å and O–O from 2.73 to 1.50 Å. Of the host's other atoms, these have drawn apart: O–Hf from 2.14 to 3.25 Å and Zr–O from 2.16 to 3.24 Å.", "Al_Zr–Mg_Hf(+1) has a state in which atoms of the host have joined or left their sites to take the further holes, which isn't counted. It would lie under the less positive charges for a Fermi level below 0.98 eV.", "Al_Zr–Mg_Hf(+2) has a state in which atoms of the host have joined or left their sites to take the further holes, which isn't counted. It would lie under the less positive charges for a Fermi level below 0.52 eV.", "As the cell gives it, Al_Zr would also take the charge -5 within 0.5 eV of the conduction band. That isn't counted, as those electrons may be the host's own, and so may those of any level as near to that band.", "Al_Zr(+1) has a state in which atoms of the host have joined or left their sites to take the further holes, which isn't counted. It would lie under the less positive charges for a Fermi level below 1.30 eV. The state that is given lies 1.07 eV above it.", "Al_Zr(+2) has a state in which atoms of the host have joined or left their sites to take the further holes, which isn't counted. It would lie under the less positive charges for a Fermi level below 1.14 eV.", "Mg_Hf(+1) has more of the host's atoms off their sites than at -2, so its further carriers may be held by the rearranged host as much as by the defect.", "Mg_Hf(+1) wasn't searched in full, and its shape wasn't carried to further charges or to pairs, so a pair's binding against it may be too weak.", "Mg_Hf(0) has more of the host's atoms off their sites than at -2, so its further carriers may be held by the rearranged host as much as by the defect.", "Mg_Hf(+2) has a state in which atoms of the host have joined or left their sites to take the further holes, which isn't counted. It would lie under the less positive charges for a Fermi level below 1.08 eV.", "In HSE06 the host traps a hole by itself, 0.34 eV from the band's edge, so a further one that a defect holds no more than 0.05 eV deeper isn't counted."]}, "run_times": ["search of many r²SCAN relaxations, four at a time, in the small cell, 11 runs (96 atoms): 1,561 to 4,554 s each on 16 vCPUs (AMD EPYC).", "r²SCAN relaxation, in the main cell, 63 runs: 64 to 765 s each on 8 vCPUs (AMD EPYC, Intel Xeon).", "HSE06 band edges, in the primitive cell (12 atoms): 27 s on 32 vCPUs (AMD EPYC).", "r²SCAN band edges, in the primitive cell, 2 runs (12 atoms): 9 to 48 s each on 32 vCPUs (AMD EPYC).", "HSE06 relaxation, in the main cell, 53 runs: 7 to 31 s each on one H100.", "r²SCAN relaxation, in the large cell: 78 s on 32 vCPUs (AMD EPYC).", "r²SCAN relaxation, in the large cell, 4 runs: 7 to 13 s each on one H100.", "PBE0 relaxation, in the main cell, 5 runs: 6 to 14 s each on one H100.", "PBE0 band edges, in the primitive cell (12 atoms): 24 s on 32 vCPUs (AMD EPYC)."]}